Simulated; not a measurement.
{"material": "amorphous Ge₃₅Sb₁₄Se₅₁", "family": "infrared chalcogenide glasses", "design": {"base": "Se", "second": "Ge", "second_percent": 35, "third": "Sb", "third_percent": 14, "fourth": null, "fourth_percent": 0}, "nominal_atomic_percent": {"Ge": 35.0, "Sb": 14.0, "Se": 51.0}, "method": "One cell of this glass, which learned potentials quenched from the melt and DFT then relaxed. One cell's values scatter about the glass's. The melts were cooled under a load, which was chosen to bring six trial glasses near their measured densities. So fast a quench leaves more disorder than a real glass has, and the composition may really crystallise or unmix. VASP then calculated the cells in r²SCAN+rVV10 at one k-point, without spin. A learned potential proposes how the ions follow a strain or a field, and directions in which it slides are pinned. That can leave one cell's modulus a fifth too high. The moduli are Voigt's averages, an upper bound. Neighbours are counted within 0.4 Å of the sum of their covalent radii but not across four-membered rings, and their means are over the atoms. The mean bond length averages each kind of bond's median. The formation energy is from the elements' crystals and molecules, with no correction. The electrons' responses are plain r²SCAN's. The spectrum is of independent electrons on a finer mesh, with the empty bands raised by HSE06's shift. Tauc's line is fitted where α is 100,000 to 400,000 per cm. The index is at 1550 nm, from that spectrum alone. The index leaves out the defects' absorption, below the Tauc gap or under 0.25 eV in r²SCAN. A nearly gapless cell's index can be a fifth from the others'.", "check_against_measurements": {"summary": "Against measurements on chalcogenide films and glasses, this method's mean error, and its root-mean-square error in a change, were: density 3% low and 4% (32 cases, and 1 with no value); Young's modulus 14% low and 20% (32 cases); index 7% high and 11% (18 cases); dielectric constant κ 4% high and 24% (8 cases, and 2 with no value); Tauc gap 22% low and 29% (27 cases). Over amorphous materials of all sorts, they were 1% high and 2% for 50 bond lengths, and 1% high and 13% for 53 coordination numbers. Between like materials the Tauc gap did no better than predicting no change. There were too few cases to judge dielectric constant κ. No formation energy or thermal conductivity was compared.", "properties": {"density": {"bar": "met", "least_change_taken_as_resolved": "10%"}, "Young's modulus": {"bar": "missed, with an error in a change of 20%, against a bar of 13% and 44% for predicting no change", "least_change_taken_as_resolved": "22%"}, "refractive index": {"bar": "missed, with an error in a change of 11%, against a bar of 3.5% and 22% for predicting no change", "least_change_taken_as_resolved": "13%"}, "mean bond length": {"bar": "missed, with an error in a change of 2.7% among films, against a bar of 2% and 22% for predicting no change", "least_change_taken_as_resolved": "4%"}, "mean coordination number": {"bar": "missed, with an error in a change of 13% (15% among films), against a bar of 10% and 69% for predicting no change", "least_change_taken_as_resolved": "17%"}}, "failed": {"Tauc gap, between like materials": "an error in a change of 29%, against a bar of 9% and 24% for predicting no change"}}, "atoms_in_the_cell": {"Ge": 35, "Sb": 14, "Se": 51}, "density_g_per_cm3": 4.893, "youngs_modulus_gpa": 25.463, "mean_coordination": 2.84, "mean_bond_length_angstrom": 2.503, "formation_energy_ev_per_atom": -0.125, "static_dielectric_constant": 18.473, "refractive_index": 3.417, "tauc_gap_ev": 0.827, "bulk_modulus_gpa": 19.194, "shear_modulus_gpa": 9.955, "electronic_dielectric_constant": 10.457, "hse06_gap_between_levels_at_gamma_ev": 1.165, "failures": [], "structure_from_the_learned_potential": {"cubic_cell_side_angstrom": 14.006, "positions_angstrom": {"Ge": [[4.809, 0.172, 13.254], [13.979, 8.171, 12.333], [7.084, 12.287, 7.826], [7.596, 5.223, 0.55], [11.79, 13.764, 1.245], [13.844, 5.16, 6.214], [7.54, 9.222, 4.565], [8.98, 6.134, 4.284], [3.109, 9.692, 3.657], [6.083, 10.182, 9.425], [2.62, 2.685, 0.382], [5.913, 9.613, 1.495], [8.395, 2.874, 3.686], [0.875, 5.965, 0.16], [3.833, 12.896, 3.921], [11.355, 1.221, 5.577], [10.812, 11.958, 6.842], [2.15, 4.396, 3.364], [9.131, 4.364, 8.093], [6.269, 3.298, 13.772], [5.496, 6.055, 5.865], [7.194, 0.785, 7.18], [6.054, 6.594, 9.174], [6.691, 11.312, 5.552], [1.063, 2.159, 7.83], [6.007, 13.411, 11.259], [3.349, 12.337, 0.079], [2.134, 5.984, 7.108], [9.283, 1.936, 13.88], [0.74, 3.936, 10.899], [12.438, 9.454, 10.873], [13.052, 11.13, 13.827], [4.472, 10.673, 12.469], [1.437, 1.979, 3.96], [12.581, 6.78, 8.827]], "Sb": [[4.374, 13.294, 9.038], [9.61, 9.745, 2.936], [7.219, 7.272, 12.741], [9.78, 6.057, 12.04], [2.064, 13.765, 10.909], [7.664, 12.932, 3.593], [11.082, 13.897, 11.806], [3.407, 2.038, 11.952], [0.196, 10.205, 7.591], [6.407, 3.079, 11.031], [6.407, 1.308, 4.635], [0.023, 7.744, 3.281], [2.5, 0.606, 6.089], [0.334, 12.808, 5.379]], "Se": [[4.484, 8.692, 13.877], [7.157, 5.01, 3.021], [2.268, 4.02, 8.854], [4.263, 11.026, 5.588], [9.221, 1.895, 7.865], [12.993, 3.008, 6.947], [7.88, 0.761, 10.944], [1.761, 6.572, 12.007], [5.341, 5.872, 11.342], [9.635, 13.296, 13.887], [3.759, 9.832, 10.348], [6.55, 4.653, 7.839], [10.1, 1.964, 2.338], [0.436, 3.686, 0.54], [6.836, 11.151, 11.698], [13.306, 11.364, 9.79], [12.271, 13.74, 7.423], [5.757, 8.134, 3.352], [7.682, 8.205, 9.638], [12.543, 4.862, 10.191], [8.262, 7.53, 6.073], [8.176, 9.711, 0.749], [10.9, 8.285, 9.555], [12.742, 6.995, 0.019], [11.951, 9.917, 6.297], [4.253, 4.415, 0.64], [5.2, 1.629, 8.278], [8.915, 3.991, 10.724], [13.718, 5.116, 3.799], [6.302, 1.178, 0.844], [11.909, 6.506, 6.584], [2.519, 0.935, 2.015], [1.072, 9.972, 13.431], [4.555, 7.611, 7.663], [11.517, 2.224, 12.718], [0.66, 7.936, 8.908], [3.412, 4.413, 5.587], [10.093, 12.874, 4.743], [10.476, 7.289, 2.901], [13.389, 13.386, 13.147], [11.141, 10.26, 12.683], [9.814, 4.14, 5.215], [2.112, 7.144, 1.837], [12.396, 11.397, 2.023], [5.191, 11.919, 1.843], [1.574, 8.404, 5.246], [13.288, 0.653, 3.812], [1.709, 11.828, 3.214], [9.915, 4.853, 0.358], [9.275, 11.618, 8.597], [0.143, 1.248, 9.882]]}}, "structure_relaxed_by_dft": {"cubic_cell_side_angstrom": 14.108, "positions_angstrom": {"Ge": [[4.816, 0.109, 13.359], [14.041, 8.324, 12.554], [7.139, 12.34, 7.854], [7.58, 5.366, 0.524], [11.861, 14.082, 1.118], [13.94, 5.064, 6.496], [7.62, 9.263, 4.578], [8.986, 6.124, 4.314], [3.301, 9.916, 3.616], [5.902, 10.119, 9.383], [2.606, 2.783, 0.391], [6.098, 9.59, 1.405], [8.464, 2.853, 3.715], [0.786, 6.094, 0.292], [3.814, 13.217, 4.099], [11.663, 1.355, 5.808], [10.9, 12.076, 6.84], [2.365, 4.342, 3.648], [9.138, 4.327, 8.07], [6.295, 3.354, 13.862], [5.341, 6.003, 5.915], [7.213, 0.686, 7.121], [6.047, 6.568, 9.222], [6.83, 11.414, 5.523], [1.514, 2.339, 8.06], [5.939, 13.447, 11.298], [3.464, 12.288, 0.154], [2.06, 6.128, 7.318], [9.314, 1.996, 13.907], [0.701, 4.196, 11.077], [12.57, 9.576, 11.014], [13.147, 11.348, 13.981], [4.503, 10.621, 12.554], [1.569, 1.905, 4.024], [12.628, 6.943, 8.864]], "Sb": [[4.283, 13.314, 9.095], [9.747, 9.675, 2.931], [7.25, 7.35, 12.562], [9.799, 5.978, 12.033], [2.077, 13.87, 11.023], [7.783, 12.998, 3.51], [11.317, 0.035, 11.771], [3.434, 2.021, 12.078], [0.159, 10.352, 7.66], [6.377, 3.003, 11.108], [6.458, 1.234, 4.564], [0.114, 7.731, 3.545], [2.186, 0.169, 6.042], [0.024, 12.804, 4.812]], "Se": [[4.633, 8.609, 13.95], [7.215, 4.95, 3.043], [2.384, 4.591, 9.315], [4.396, 11.175, 5.606], [9.207, 1.84, 7.851], [13.218, 2.903, 7.254], [7.813, 0.729, 10.96], [1.678, 6.677, 12.232], [5.332, 5.887, 11.409], [9.769, 13.498, 13.79], [3.644, 9.755, 10.525], [6.534, 4.647, 7.862], [10.104, 1.913, 2.298], [0.431, 3.796, 0.663], [6.816, 11.179, 11.626], [13.455, 11.467, 9.917], [12.519, 13.709, 7.421], [5.823, 8.213, 3.346], [7.712, 8.148, 9.744], [12.631, 5.025, 10.224], [8.269, 7.541, 6.092], [8.382, 9.6, 0.699], [10.986, 8.449, 9.699], [12.756, 7.134, 0.095], [12.012, 9.978, 6.372], [4.287, 4.449, 0.692], [5.128, 1.501, 8.195], [8.913, 3.906, 10.725], [14.026, 5.048, 4.061], [6.379, 1.159, 0.756], [12.036, 6.555, 6.611], [2.389, 0.941, 1.885], [1.046, 10.128, 13.679], [4.502, 7.587, 7.761], [11.58, 2.362, 12.767], [0.615, 8.077, 8.972], [3.4, 4.281, 5.944], [10.219, 12.973, 4.723], [10.583, 7.216, 2.992], [13.545, 13.589, 13.225], [11.266, 10.441, 12.807], [9.89, 4.146, 5.237], [2.085, 7.24, 1.93], [12.388, 11.723, 2.042], [5.328, 11.816, 1.839], [1.808, 8.578, 5.288], [13.38, 0.99, 3.723], [1.831, 11.994, 2.995], [9.912, 4.917, 0.291], [9.365, 11.723, 8.59], [0.26, 1.283, 9.981]]}}, "run_times": ["melt and quench on a learned NEP in LAMMPS, and an anneal on PET-MAD-S 1.6, 6 runs (100 atoms): 709 to 1,558 s each on 4 vCPUs (AMD EPYC, Intel Xeon).", "r²SCAN+rVV10 relaxation in VASP, 6 runs (100 atoms): 361 to 1,157 s each on 16 vCPUs (AMD EPYC, Intel Xeon).", "r²SCAN response to a field in VASP, 4 runs (100 atoms): 1,223 to 2,411 s each on 16 vCPUs (AMD EPYC, Intel Xeon).", "r²SCAN+rVV10 force constants in VASP, 4 runs (100 atoms): 436 to 1,068 s each on 16 vCPUs (AMD EPYC, Intel Xeon).", "r²SCAN+rVV10 elastic constants in VASP, 6 runs (100 atoms): 598 to 1,252 s each on 16 vCPUs (AMD EPYC, Intel Xeon).", "HSE06 levels in VASP, 4 runs (100 atoms): 129 to 247 s each on 16 vCPUs (AMD EPYC, Intel Xeon).", "r²SCAN optical spectrum in VASP, 4 runs (100 atoms): 322 to 599 s each on 16 vCPUs (AMD EPYC, Intel Xeon)."]}